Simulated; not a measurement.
{"formula": "NbRh2Pd", "space_group": "P4/mmm", "property": "relaxed structure and formation energy", "method": {"name": "r²SCAN", "program": "dft", "known_error": "On alloys and other crystals with few anions or none in our tests, it missed measured formation enthalpies by 0.05 eV per atom and volumes by 1.5% on average. Its competing phases and elements may have used any of our builds. Put on one zero, their energies agreed within 0.13 meV per atom in nine of ten, but about one magnetic run in fifty ended in another state."}, "notes": ["A learned potential took the relaxation's first steps, and DFT finished it. No distortion of lower symmetry was looked for, except any that an order of spins or orbitals brings, so the crystal may be unstable against one.", "The hull is built from a list of measured and predicted phases of these elements, in the same method. Most of those were relaxed by a learned potential and then loosely by DFT, which in a few left the potential's cell as it was.", "In our tests the cohesive energies of 22 transition metals missed by 0.4 eV per atom on average, and a compound carries its elements' errors in proportion.", "The states at the Fermi level are averaged over about 0.1 eV.", "The formation energy is relative to bcc Nb, fcc Rh and fcc Pd (ferromagnetic in r²SCAN, unlike the real metal; the moments lower that metal by about 10 meV per Pd atom).", "Our list of phases has no other structure of this formula, so none was compared."], "values": {"formation_energy_eV_per_atom": -0.489, "energy_above_hull_meV_per_atom": 46, "cohesive_energy_eV_per_atom": 5.84, "band_gap_eV": 0.0, "states_at_fermi_level_per_eV_per_atom": 0.83, "unenhanced_sommerfeld_coefficient_mJ_per_K2_per_mol_of_atoms": 1.96, "density_g_per_cm3": 11.44, "volume_Å3_per_atom": 14.71, "magnetic_order": "none", "list_of_orders": [{"order": "parallel spins", "energy_meV_per_magnetic_atom": -0.7}, {"order": "no moments", "energy_meV_per_magnetic_atom": 0}], "dimensions_of_bonding": 3, "is_polar": false, "nearest_neighbours_Å": {"Nb–Rh": 2.73, "Rh–Pd": 2.73}, "neighbours": {"Nb": "8 Rh at 2.73 Å and 4 Pd at 2.79 Å [cuboctahedron]", "Rh": "4 Nb at 2.73 Å, 4 Pd at 2.73 Å and 4 Rh at 2.79 Å [cuboctahedron]", "Pd": "8 Rh at 2.73 Å and 4 Nb at 2.79 Å [cuboctahedron]"}, "shortest_distances_of_other_pairs_Å": {"Nb–Nb": 3.79, "Pd–Pd": 3.79}, "lowest_mixture_of_other_formulas": [{"formula": "NbRh3", "space_group": "P6_3/mmc", "share_of_atoms": 0.667, "formation_energy_eV_per_atom": -0.582, "structure_is_from": "the Materials Project"}, {"formula": "NbPd3", "space_group": "Pmmn", "share_of_atoms": 0.333, "formation_energy_eV_per_atom": -0.442, "structure_is_from": "the Materials Project"}], "energy_above_that_mixture_meV_per_atom": 46}, "structure": {"cell": {"a": 3.94, "c": 3.79}, "sites": [["Nb", "1a", 0, 0, 0], ["Rh", "2e", 0, 0.5, 0.5], ["Pd", "1c", 0.5, 0.5, 0]], "relaxed_in": "r²SCAN", "before_relaxation": {"source": "a calculated one from the Alexandria database", "space_group": "P4/mmm", "cell": {"a": 3.974, "c": 3.834}, "sites": [["Nb", "1a", 0, 0, 0], ["Rh", "2e", 0, 0.5, 0.5], ["Pd", "1c", 0.5, 0.5, 0]]}}, "notes_on_the_results": {"notes": ["This is the lowest state found from seven collinear starts. The list's distances and energies, per Rh or Pd atom, are from rougher runs with fewer k-points, on the structure relaxed from parallel spins. With the two compared states relaxed and with the full k-points, the lowest of them loses its moments."]}, "run_times": {"relaxation_and_ground_state": ["The learned potential PET-MAD, first guess at the structure, which DFT may not use (4 atoms): 13 s on 4 vCPUs (AMD EPYC).", "r²SCAN single point, 16 runs: from 5 s (4 atoms, 588 k-points, light settings) to 33 s (8 atoms, 294 k-points, spin-polarised, light settings) on 4 vCPUs (AMD EPYC), summing to 3.1 min.", "r²SCAN relaxation, 2 runs (4 atoms, 640 k-points, spin-polarised): 18 s (5 steps) and 18 s (4 steps) on 4 vCPUs (AMD EPYC).", "r²SCAN relaxation, 5 runs (4 atoms, 3,528 k-points): from 15 s (5 steps) to 26 s (spin-polarised, 4 steps) on 16 vCPUs (AMD EPYC), summing to 95 s.", "r²SCAN single point with band energies (4 atoms, 686 k-points, bands at 333 k-points): 12 s on 4 vCPUs (AMD EPYC).", "Together these used 42 vCPU-minutes."]}}